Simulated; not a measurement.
{"formula": "Sr3Zn2In2", "space_group": "C2/m", "property": "optical response and colour of a metal", "method": {"name": "r²SCAN", "program": "dft", "known_error": "In our tests on 21 metals, its reflectance near 633 nm missed the measured one by 4 percentage points in the median, but by 19 to 28 in copper, TiN and AuAl₂, and in an earlier test by 38 in VN."}, "notes": ["The spectrum is that of independent particles, without local fields or spin–orbit coupling. The free electrons' damping isn't calculated, but taken as 0.1 eV. The transitions between bands are smeared by 0.1 eV, and their lifetimes, which would smooth peaks and dips, are left out.", "A reflectance is a flat surface's at normal incidence, and the colour is that of its mirror reflection in daylight. They and ε are means over polarisations. The film is free-standing and has that mean ε, and the sunlight is AM1.5G. The sphere is far smaller than the wavelength, and a value for a range is a mean over photon energy.", "The lowest plasmon is taken as the first energy at which ε₁ rises through zero with an ε₂ under 2, or under 5 if that zero is sharp. The strongest peak of energy loss can lie far higher. Over 8 eV ε₁ often grazes zero, so the plasmon can be many eV wide, and another zero could have counted. Its energy hasn't been tested against measurement."], "values": {"unscreened_plasma_energy_of_free_electrons_eV": 3.28, "least_unscreened_plasma_energy_over_polarisations_eV": 2.06, "polarisation_of_plasmon_and_onset": "in the direction in which the crystal conducts best", "lowest_plasmon_eV": 10.09, "interband_onset_eV": null, "reflectance_percent": {"450 nm": 48, "550 nm": 56, "633 nm": 65, "650 nm": 66}, "permittivity_at_633_nm": {"ε1": -8.9, "ε2": 11}, "interband_ε2": {"0.5 eV": 60, "0.75 eV": 30, "1 eV": 28, "1.25 eV": 24, "1.5 eV": 23, "2 eV": 9.7, "3 eV": 6.7, "5 eV": 3.9}, "plasmonic_quality_−ε1/ε2_at_633_nm": 0.84, "colour_CIELAB": {"L*": 81, "a*": 3, "b*": 9, "C*": 10}, "sunlight_absorbed_by_an_opaque_piece_percent": 38, "daylight_through_a_10_nm_film_percent": 43, "width_of_hyperbolic_range_eV": 0.0, "absorption_of_a_small_sphere_in_water_um2_per_um3": {"400 to 700 nm": 33, "700 to 1350 nm": 5.4}, "mean_interband_ε2_from_800_to_2500_nm": 30}, "structure": {"cell": {"a": 12.457, "b": 4.344, "c": 8.683, "beta": 112.27}, "sites": [["Sr", "2a", 0, 0, 0], ["Sr", "4i", 0.1883, 0, 0.6519], ["Zn", "4i", 0.3039, 0, 0.0624], ["In", "4i", 0.4753, 0, 0.6664]], "relaxed_in": "r²SCAN", "starting_structure": "a calculated one from the Alexandria database"}, "ground_state": {"method": "r²SCAN", "program": "dft", "energy_above_hull_meV_per_atom": 31, "magnetic_order": "none"}, "notes_on_the_results": {"notes": ["The free electrons' plasma energy is 3.28 eV (4.5 along b, 2.7 along c and 2.1 perpendicular to the bc plane). The plasmon is given for light polarised in the direction in which the crystal conducts best. That polarisation's ε₁ first rises through zero at 5.00 eV, but with an ε₂ of 2.9 that is too damped to count as a plasmon. With such a loss a zero counts only if its width is under a fifth of its energy, and this one's width is more than that energy. The lowest zero that is sharp, or has little loss, is the plasmon at 10.09 eV.", "For light polarised in the direction in which the crystal conducts best, the ε₂ of the transitions between bands is already over 1 at 0.3 eV, the lowest energy that is looked at, so no onset is given. A clear window, in which it stays under 1 just above the plasmon, is looked for only where the plasmon lies under 5 eV.", "At 633 nm, depending on the polarisation, the reflectance runs from 61 to 68%, a contrast of 6 points by the unrounded values.", "The absorption of a small sphere of it in water has no strong, clear peak between 0.5 and 5 eV, but rises to 102 μm² per μm³ by 5 eV. The sphere's plasmon needs ε₁ near −3.5 and a small ε₂.", "From 3.23 eV to 4.57 eV, ε₁ is negative for one polarisation and positive for another, and that is the widest of several such stretches. But to count as hyperbolic it has to be larger in size than ε₂ in both, and no such range is 0.05 eV wide. Within that stretch it comes nearest at 3.52 eV, where ε is −2.4 + 3.5i along b and 1.2 + 5.1i at 34° from c."]}, "run_times": {"this_property": ["r²SCAN single point with independent-particle optics (7 atoms, 288 k-points, 116 bands, k·p interpolation between the k-points): 1.9 min on 4 vCPUs (AMD EPYC)."]}}